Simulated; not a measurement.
{"formula": "SrNiBi2", "space_group": "P4/nmm", "property": "optical response and colour of a metal", "method": {"name": "r²SCAN+rVV10", "program": "dft", "known_error": "In our tests on 21 metals, its reflectance near 633 nm missed the measured one by 4 percentage points in the median, but by 19 to 28 in copper, TiN and AuAl₂, and in an earlier test by 38 in VN."}, "notes": ["The spectrum is that of independent particles, without local fields or spin–orbit coupling. The free electrons' damping isn't calculated, but taken as 0.1 eV. The transitions between bands are smeared by 0.1 eV, and their lifetimes, which would smooth peaks and dips, are left out.", "A reflectance is a flat surface's at normal incidence, and the colour is that of its mirror reflection in daylight. They and ε are means over polarisations. The film is free-standing and has that mean ε, and the sunlight is AM1.5G. The sphere is far smaller than the wavelength, and a value for a range is a mean over photon energy.", "The lowest plasmon is taken as the first energy at which ε₁ rises through zero with an ε₂ under 2, or under 5 if that zero is sharp. The strongest peak of energy loss can lie far higher. Over 8 eV ε₁ often grazes zero, so the plasmon can be many eV wide, and another zero could have counted. Its energy hasn't been tested against measurement."], "structure": {"origin_choice": 2, "cell": {"a": 4.572, "c": 10.392}, "sites": [["Sr", "2c", 0.25, 0.25, 0.2426], ["Ni", "2a", 0.75, 0.25, 0], ["Bi", "2b", 0.75, 0.25, 0.5], ["Bi", "2c", 0.25, 0.25, 0.8789]], "relaxed_in": "r²SCAN+rVV10", "starting_structure": "a calculated one from the Alexandria database"}, "values": {"unscreened_plasma_energy_of_free_electrons_eV": 5.15, "least_unscreened_plasma_energy_over_polarisations_eV": 1.48, "polarisation_of_plasmon_and_onset": "across c", "lowest_plasmon_eV": 13.41, "interband_onset_eV": null, "reflectance_percent": {"450 nm": 43, "550 nm": 50, "633 nm": 60, "650 nm": 61}, "permittivity_at_633_nm": {"ε1": -5.9, "ε2": 7.5}, "interband_ε2": {"0.5 eV": 43, "0.75 eV": 26, "1 eV": 12, "1.25 eV": 13, "1.5 eV": 9.8, "2 eV": 7.0, "3 eV": 4.5, "5 eV": 8.6}, "plasmonic_quality_−ε1/ε2_at_633_nm": 0.79, "colour_CIELAB": {"L*": 76, "a*": 9, "b*": 8, "C*": 12}, "sunlight_absorbed_by_an_opaque_piece_percent": 39, "daylight_through_a_10_nm_film_percent": 53, "width_of_hyperbolic_range_eV": 0.05, "absorption_of_a_small_sphere_in_water_um2_per_um3": {"400 to 700 nm": 29, "700 to 1350 nm": 5.9}, "mean_interband_ε2_from_800_to_2500_nm": 19}, "ground_state": {"method": "r²SCAN+rVV10", "program": "dft", "energy_above_hull_meV_per_atom": 84, "magnetic_order": "none"}, "notes_on_the_results": {"notes": ["The free electrons' plasma energy is 5.15 eV (6.2 across c and 1.5 along c). The plasmon is given for light polarised across c, where the crystal conducts best. That polarisation's ε₁ first rises through zero at 3.58 eV, but with an ε₂ of 4.9 that is too damped to count as a plasmon. With such a loss a zero counts only if its width is under a fifth of its energy, and this one's width is 1.48 eV. The lowest zero that is sharp, or has little loss, is the plasmon at 13.41 eV.", "Up to 8 eV, the mean ε₂ of the transitions between bands has a local peak of 8.6 at 5.0 eV. For light polarised across c, the ε₂ of the transitions between bands is already over 1 at 0.3 eV, the lowest energy that is looked at, so no onset is given. A clear window, in which it stays under 1 just above the plasmon, is looked for only where the plasmon lies under 5 eV.", "At 633 nm, by axis, ε is −10 + 7.1i across c and 3.1 + 8.2i along c. Depending on the polarisation, it reflects 73% across c and 33% along c, a contrast of 40 points.", "Between 0.5 and 5 eV, a small sphere of it in water absorbs with its most prominent peak at 3.04 eV, where its cross-section for each volume is 48 μm² per μm³ and ε is −2.6 + 4.6i for the polarisation that absorbs most. The sphere's plasmon needs ε₁ near −3.5 and a small ε₂.", "From 0.44 eV to 0.49 eV the crystal is hyperbolic: ε₁ is negative for one polarisation and positive for another, and in both larger in size than ε₂. The loss matters least at 0.48 eV, where ε is −223 + 90i across c and 28 + 26i along c. Its lower end is set by the positive ε₁, and just beyond it ε is 21 + 22i along c. Its upper end is set by the positive ε₁, and just beyond it ε is 29 + 30i along c."]}, "run_times": {"this_property": ["r²SCAN+rVV10 single point with independent-particle optics (8 atoms, 294 k-points, 147-point k-mesh for the optics, 140 bands, k·p interpolation between the k-points): 3.0 min on 4 vCPUs (Intel Xeon)."]}}